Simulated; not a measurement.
{"formula": "Mn3Ni0.25Cu0.75N", "space_group": "Pm-3m", "property": "random alloy", "of": {"alloy": "Mn3Ni1-xCuxN", "x": 0.75}, "method": {"name": "r²SCAN on a special quasirandom cell of 80 atoms, at 0 K and without the entropy of mixing", "program": "The DFT code, and icet 4.0 for the arrangement", "known_error": "We have no test on such alloys, and in our tests on eight alloys of two metals, the mixing energy missed the measured or fitted one by 17 meV per atom on average, and by 48 in Cu–Au."}, "notes": ["In our tests two codes' mixing energies differed by up to 1.3 meV per atom, which here would be 0.03 eV in the interaction parameter.", "In our tests on metals, r²SCAN made strong magnets' moments 14% too large on average, and gave moments to many that have no magnetic order, which can also shift a mixing energy.", "Without a U, r²SCAN's gap in a compound with moments on an open d shell can be several times too narrow, or missing.", "The cell holds only 4 Ni atoms, so it is a rough stand-in for a random alloy.", "The distances are means over each shared site's 12 nearest atoms."], "values": {"mixing_energy_meV_per_atom": -2.9, "interaction_parameter_eV_per_shared_site": -0.078, "formation_energy_eV_per_atom": -0.334, "net_spin_moment_μB_per_atom": 0.0, "mean_sizes_of_spin_moments_in_atomic_spheres_μB": {"Mn": 3.07, "Ni": 0.54}, "density_g_per_cm3": 6.69, "volume_Å3_per_atom": 11.97, "volume_above_vegards_law_percent": -0.7, "mean_nearest_neighbour_distances_Å": {"Mn–Ni": 2.74, "Mn–Cu": 2.78}}, "structure": {"cell": {"a": 3.912}, "sites": [["Mn", "3c", 0, 0.5, 0.5], [{"Ni": 0.25, "Cu": 0.75}, "1a", 0, 0, 0], ["N", "1b", 0.5, 0.5, 0.5]], "relaxed_in": "r²SCAN", "starting_structure": "one between the relaxed Mn3NiN and Mn3CuN, both begun in the structure of Mn3NiN, which is a measured one from the Crystallography Open Database"}, "ground_state": {"method": "r²SCAN", "program": "dft", "energy_above_hull_meV_per_atom": 32}, "notes_on_the_results": {"notes": ["By a learned potential, Mn3NiN would distort in this structure and gain 11 meV per atom. Its energy and volume leave that out, while the alloy's cell was free to distort, so the mixing energy may be too low, and the departure from Vegard's law may be the distortion's.", "By a learned potential, Mn3CuN would distort in this structure and gain 2 meV per atom. Its energy and volume leave that out, while the alloy's cell was free to distort, so the mixing energy may be too low, and the departure from Vegard's law may be the distortion's.", "Among measured and predicted phases the hull is of Mn3N2 (I4/mmm), Mn2Cu (I4/mmm), MnNi (Pm-3m) and MnCu4 (I4/m), and lies 35 meV per atom below the end members in this structure, from which the mixing energy is taken.", "The mixing energy takes the end members on the cell's own k-points, and would be −2.7 meV per atom with them on their usual meshes. In our tests on small cells of metals, the k-points left errors of up to 4 meV per atom in the mixing energy.", "The cell's spins were started in the antiferromagnetic order that was found for Mn3NiN. Another cell, which was started in Mn3CuN's order, gave a mixing energy of 1.6 meV per atom, at x = 0.75. No other start was tried, so a lower state may exist, and a real alloy's spins may be disordered. The mixing energy is taken from each end member's own lowest state, which for Mn3CuN is ferromagnetic.", "The structure is the supercell's average, in Mn3NiN's symmetry, and the atoms lie up to 0.12 Å from its sites. A learned potential took the relaxation's first steps, and DFT finished it.", "The formation energy is relative to antiferromagnetic δ-Mn (lower in r²SCAN than its usual form), fcc Cu, ferromagnetic fcc Ni and N₂ molecules."]}, "run_times": {"this_property": ["r²SCAN single point, 9 runs (spin-polarised): from 3 s (5 atoms, 864 k-points, light settings) to 14 s (10 atoms, 432 k-points, light settings) on 4 vCPUs (AMD EPYC), summing to 76 s.", "r²SCAN single point (10 atoms, 810 k-points, spin-polarised): 12 s on 16 vCPUs (AMD EPYC).", "r²SCAN relaxation (5 atoms, 686 k-points, spin-polarised, 5 steps): 8 s on 4 vCPUs (AMD EPYC).", "r²SCAN relaxation, 3 runs (10 atoms, spin-polarised, 6 steps): from 12 s (7×7×7 k-mesh) to 14 s (300 k-points) on 16 vCPUs (AMD EPYC), summing to 39 s.", "r²SCAN single point (5 atoms, 686 k-points, spin-polarised, light settings): 9 s on 4 vCPUs (AMD EPYC).", "r²SCAN single point with band energies (10 atoms, 810 k-points, bands at 175 k-points, spin-polarised): 20 s on 16 vCPUs (AMD EPYC).", "The learned potential PET-OMat, first guess at the structure, which DFT may not use (5 atoms): 9 s on 4 vCPUs (Intel Xeon).", "r²SCAN single point, 11 runs (spin-polarised): from 8 s (5 atoms, 256 k-points) to 42 s (10 atoms, 432 k-points, light settings) on 4 vCPUs (Intel Xeon), summing to 3.6 min.", "r²SCAN single point, 4 runs (spin-polarised): from 8 s (10 atoms, 1,000 k-points) to 25 min (80 atoms, 5×5×5 k-mesh) on 16 vCPUs, summing to 48 min.", "r²SCAN relaxation (5 atoms, 686 k-points, spin-polarised, 6 steps): 16 s on 4 vCPUs (Intel Xeon).", "r²SCAN relaxation, 4 runs (spin-polarised): from 13 s (10 atoms, 294 k-points, 6 steps) to 17 min (80 atoms, 48 k-points, 7 steps) on 16 vCPUs, summing to 25 min.", "r²SCAN single point with band energies (5 atoms, 2,048 k-points, bands at 140 k-points, spin-polarised): 30 s on 4 vCPUs (Intel Xeon).", "The learned potential PET-OMat, relaxations of the shaken end members, with the choice of their supercell, 2 runs (80 atoms): 2.1 to 3.7 min each on 4 vCPUs (AMD EPYC).", "icet and the learned potential PET-OMat, search for a special quasirandom structure, and its relaxation to start DFT from, 2 runs (80 atoms): 44 to 87 s each on 4 vCPUs (AMD EPYC).", "Together these used 21 vCPU-hours.", "Its runs, timed or not, include those on its pure end members."]}}